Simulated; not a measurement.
{"formula": "La5Sb3", "space_group": "P6_3/mcm", "property": "electric field gradients and quadrupole couplings", "method": {"name": "r²SCAN+rVV10", "program": "dft", "known_error": "In our tests on 74 crystals, none a known magnet or with a U, 83 quadrupole couplings lay typically 10% from the measured ones, but small ones can be far off, and in four salts with nearly degenerate d orbitals Fe's Mössbauer splittings were mostly 1.6 to 3 times too large."}, "notes": ["The gradients are for atoms at rest. Vzz is the tensor's principal value of largest size. A coupling is the size of eQVzz/h, for the isotope's tabulated quadrupole moment Q (Stone, IAEA, INDC(NDS)-0833, 2021). A site's number counts its element's sites in the structure's order.", "Spin–orbit coupling is left out, which can move the gradients at and beside Sb. In our tests it moved some heavy elements' by next to nothing, and Bi's in Bi₂Se₃ by over half.", "The gradients are those of the magnetic state, whose order, uneven filling of the orbitals or slight distortion can give a site a gradient or an asymmetry that the structure's symmetry forbids. Where it makes a site's atoms differ, the largest is given. An NQR line leaves out the hyperfine field of that order, which would split it."], "caution": "Some of these results are doubtful; see the notes after them.", "structure": {"cell": {"a": 9.542, "c": 6.631}, "sites": [["La", "4d", "1/3", "2/3", 0], ["La", "6g", 0.2549, 0, 0.25], ["Sb", "6g", 0.6167, 0, 0.25]], "relaxed_in": "r²SCAN+rVV10", "starting_structure": "a calculated one from the Materials Project"}, "values": {"sites": {"La1": {"Vzz_1e21_V_per_m2": 13.5, "asymmetry": 0.0, "isotope": "139La", "quadrupole_coupling_size_MHz": 67.1, "highest_NQR_line_MHz": 14.4}, "La2": {"Vzz_1e21_V_per_m2": -7.85, "asymmetry": 0.02, "isotope": "139La", "quadrupole_coupling_size_MHz": 39.1, "highest_NQR_line_MHz": 8.38}, "Sb": {"Vzz_1e21_V_per_m2": 5.36, "asymmetry": 0.73, "Vzz_axis": "along c", "isotope": "121Sb", "quadrupole_coupling_size_MHz": 70.4, "highest_NQR_line_MHz": 19.5}}}, "ground_state": {"method": "r²SCAN+rVV10", "program": "dft", "energy_above_hull_meV_per_atom": 12, "magnetic_order": "ferromagnetic", "kind_of_order_is_decided_in_this_method": false}, "notes_on_the_results": {"notes": ["By Löwdin's projections, Sb's p orbital along the axis of Vzz holds 1.25 electrons, and the two across it 1.25 each on average. These counts move charge from anions to cations, so they compare only between sites with like neighbours, and to about 0.03 electron. In our tests an imbalance of under 0.2 electron followed the gradient poorly.", "At La1 and La2, a coarser mesh of k-points may change the gradient by up to a quarter, or by 0.04 × 10²¹ V/m² where it is small.", "The remaining notes are on the crystal's structure and ground state.", "Learned potentials relaxed some other structures of this formula and put them higher, and DFT didn't calculate them, so one may still be lower.", "The magnetic order is undecided, since the lowest states are too close to rank with confidence. DFT often gives a metal weak moments that the real one lacks, so this one's may not be real."]}, "run_times": {"this_property": ["r²SCAN+rVV10 single point with electric field gradients, 2 runs (16 atoms, spin-polarised): 95 s (490 k-points) and 2.6 min (216 k-points) on 16 vCPUs (AMD EPYC).", "r²SCAN+rVV10 single point, 2 runs (16 atoms, 288 k-points, spin-polarised): 86 s to 3.5 min each on 16 vCPUs (AMD EPYC).", "Together these used 2.4 vCPU-hours."]}}